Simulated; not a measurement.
{"formula": "Cr", "space_group": "Im-3m", "property": "the elastic constants, and the bulk, shear and Young's moduli", "method": {"name": "small strains, starting from the crystal as relaxed in BLYP", "program": "our DFT code", "run_in": "BLYP", "as_run": ["Our DFT code strained the relaxed crystal, in BLYP."], "in_general": "The cell is strained slightly along each independent direction, its atoms are relaxed, and the elastic constants are read from the stresses, in the ground state's own method and magnetic order. The moduli are Hill's means for a dense polycrystal at 0 K. They say how a perfect crystal gives at first, and nothing of when it yields or breaks. Our DFT code, VASP or ABINIT gives the forces and stresses, and our own scripts fit the constants to them. Outside our DFT code they also relax the atoms, and they correct VASP's stress for its cutoff."}, "notes": ["Our DFT code strained the relaxed crystal, in BLYP."], "values": {"bulk_modulus_in_GPa": 162, "shear_modulus_in_GPa": 107, "Young's_modulus_in_GPa": 263}, "structure": {"cell": {"a": 2.903}, "sites": [["Cr", "2a", 0, 0, 0]], "relaxed_in": "BLYP", "starting_structure": "a measured one from the Crystallography Open Database"}, "notes_on_the_results": {"notes": ["Elastic constants in GPa (atoms relaxed under strains of about 2%): C₁₁ = 385, C₁₂ = 50.9, C₄₄ = 79.0.", "A polycrystal, by Hill's mean: bulk modulus 162 GPa, shear modulus 107 GPa, Young's modulus 263 GPa, Poisson's ratio 0.23."]}, "run_times": {"this_calculation": ["Our DFT code, BLYP relaxation in a fixed cell for the elastic constants, 2 runs (2 atoms, 28×28×28 k-mesh, spin-polarised, 1 step): 9 to 15 s each on 16 vCPUs (AMD EPYC).", "Our DFT code, BLYP relaxation in a fixed cell for the elastic constants (2 atoms, 28×28×28 k-mesh, spin-polarised, 1 step): 6 s on 4 vCPUs (AMD EPYC).", "Together these used 6.8 vCPU-minutes."]}}